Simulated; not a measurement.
{"film": "amorphous Al₃O₃N", "guest": "Re", "charge": "+2", "method": "Plane-wave PAW DFT in our DFT code, at Γ, in fixed periodic cells with one added atom of the guest. Many starts were proposed by a learned potential, and r²SCAN found every structure here, with a cutoff of 330 eV, coarse grids and a held total spin. Energies are single points at those structures, with a free spin and the program's search for lower electronic states, in r²SCAN, r²SCAN+rVV10 and PBEsol at 570 eV, and in HSE06 and DD-PBE0 at 510 eV. (The cutoffs are smooth, and the program's warnings quote their upper ends, 10% higher.) Another method may prefer another site, spin or path than r²SCAN's. DD-PBE0 is PBE0 with 1/ε∞ of exact exchange, here 0.31. A full shell with a wide gap was tested for a magnetic state only in r²SCAN. There is no spin–orbit coupling, and no thermal or zero-point term. A cell's highest filled and lowest empty Kohn–Sham levels are given where they lie at the guest, shifted for its images, which can put them outside the gap.", "cells": "The film is modelled by 6 periodic cells, with no surface, which were chosen from 12 for a low energy and a wide gap. First the learned potential PET-MAD-S 1.6 quenched them from the melt at a median rate of about 60 K/ps, with springs to keep hot anions from pairing. r²SCAN, in an earlier build of our DFT code, then aged each by keeping whichever of over 100 local disturbances lowered it, and r²SCAN+rVV10 relaxed it to zero stress. This record uses 2 of them.", "check_against_measurements": "This film and charge haven't been checked. In the method's main check, which it missed, singly charged ions' barriers in SiO₂ and As₂Se₃ were about a quarter too low. Six looser comparisons were from 56% too low to 31% too high, and four disputed or doubtful measurements were missed by factors of 2 to 9.", "known_errors": "Cells' barriers scatter by a median 21% of their mean. A missed chain leaves a barrier too high, and a missed site too low. Searched twice as hard from another seed, 11 barriers under 2.8 eV moved by a mean of 7% (37% at worst). Higher ones are usually too high: 11 moved by a mean of 12% (39% at worst), mostly downwards. The RPA, at r²SCAN's structures, differed from 113 full shells' barriers by a mean of 4%, and VASP's r²SCAN from 14 barriers by 1%. In cells four times as large, 9 barriers at charge +1 moved by a mean of 1.4%, and 3 other saddles weren't found again. Real films have rarer and deeper traps, and other defects, than a few small cells do.", "film_alone": {"atoms_in_a_cell": {"Al": 48, "N": 16, "O": 48}, "density_g_per_cm3": 3.19, "r²SCAN_permittivity_at_Γ_as_a_median_of_three_cells": {"static": 8.93, "optical": 3.19}, "gap_at_Γ_eV": {"r²SCAN": 3.8, "r²SCAN+rVV10": 3.74, "PBEsol": 3.14, "HSE06": 4.7, "DD-PBE0": 5.99}}, "definitions": "A cell's barrier is the highest top on the lowest chain of hops found that takes the guest from its lowest site to a site at least 10 Å away, and counts from the lowest site. The search, in r²SCAN, pulled the guest from the low sites in many directions, ran elastic bands between some of them, converged the saddles that mattered, and relaxed to both sides of each. The other methods were run only at the first site and r²SCAN's one or two highest tops, so they can miss their own highest. It's that atom's own barrier, with no field and no other defect. The charge is the whole cell's, and the barrier has no correction for its images. The film's strain energy is that of its atoms as they stand, with the guest taken away, over the untouched film. Its lasting change compares the last site with the first, each emptied and relaxed. Two of the film's atoms count as bonded up to 0.33 Å over their covalent radii's sum, unless both are Si, Ge, B or P and they share two or more N, O or C neighbours. A bond is listed as broken or made only if their distance also changes by over 0.5 Å, and a metal's contacts with metals, Si or Ge aren't listed.", "this_charge's_mean_energy_over_the_stablest_at_mid-gap_eV": {"r²SCAN": 0.0, "HSE06": 0.0}, "mean_barrier_eV": {"r²SCAN": 3.29, "r²SCAN+rVV10": 3.3, "PBEsol": 3.08, "HSE06": 3.3, "DD-PBE0": 3.35}, "methods_spread_percent_of_r²SCAN's": 8, "methods_agree_on_the_cells'_order": true, "rates": {"about": "log₁₀ of the rate a second of such a move, from each method's mean barrier, with an assumed prefactor of 10¹³ a second, no field, and the film and the charge unchanged. An error of 0.2 eV is 1.5 powers of ten at 400 °C.", "100 °C": {"r²SCAN": -31.4, "r²SCAN+rVV10": -31.6, "PBEsol": -28.6, "HSE06": -31.6, "DD-PBE0": -32.2, "r²SCAN's_slowest_and_fastest_cells": [-36.1, -26.7]}, "400 °C": {"r²SCAN": -11.6, "r²SCAN+rVV10": -11.7, "PBEsol": -10.1, "HSE06": -11.7, "DD-PBE0": -12.1, "r²SCAN's_slowest_and_fastest_cells": [-14.2, -9.0]}}, "by_cell": {"cell 1": {"search": "8 paths that a learned potential proposed, 254 pulls and 15 bands met 155 sites and 33 converged saddles, in 11,190 force calls, of which the last 5,049 gained little or nothing.", "barrier_eV": {"r²SCAN": 3.64, "r²SCAN+rVV10": 3.62, "PBEsol": 3.6, "HSE06": 3.72, "DD-PBE0": 3.78}, "r²SCAN": {"lowest_site": {"film's_bonds_changed": {"broken": {"Al–O": 5, "Al–N": 3}, "made": {"Al–O": 6, "Al–N": 1}}, "neighbours_Å": "O 1.90, N 2.00, O 2.08, N 2.14, Al 2.45, Al 2.82, Al 3.05", "guest's_Bader_charge_e": 0.95, "cell's_moment_μB": 3.0, "guest's_Hirshfeld_moment_μB": 2.17, "highest_filled_level": {"over_the_film's_valence_edge_eV": 1.24, "share_on_the_guest": 0.59}, "lowest_empty_level": {"over_the_film's_valence_edge_eV": 2.77, "share_on_the_guest": 0.57}, "film's_strain_energy_eV": 5.42, "atoms_within_3.6_Å_of_the_guest_xyz": "O 0.26 -1.88 0.09; N 1.95 0.07 0.46; O -0.62 1.97 -0.22; N -2.12 -0.25 0.07; Al -1.84 1.33 0.93; Al 2.15 -1.48 -0.57; Al 0.82 0.44 -2.66; O -1.12 1.05 2.57; Al 2.03 -0.29 2.20; Al -2.44 -0.40 -1.74; Al -0.72 -0.86 2.83; O 1.56 -1.34 -2.26; O 2.20 1.36 -1.83; N -0.99 -0.60 -2.99; Al -2.96 -1.58 0.91; Al 3.36 0.88 -0.49; Al -1.64 2.56 -1.77; O -0.23 2.07 -2.87; Al 0.47 -3.54 -0.25"}, "highest_top": {"distance_from_the_lowest_site_Å": 9.6, "film's_bonds_changed_since_then": {"broken": {"Al–O": 10, "Al–N": 1}, "made": {"Al–O": 7, "Al–N": 3}}, "neighbours_Å": "O 1.91, O 1.96, O 2.45, Al 2.62, O 2.63", "guest's_Bader_charge_e": 1.01, "cell's_moment_μB": 3.0, "guest's_Hirshfeld_moment_μB": 2.31, "highest_filled_level": {"over_the_film's_valence_edge_eV": 0.02, "share_on_the_guest": 0.59}, "lowest_empty_level": {"over_the_film's_valence_edge_eV": 1.58, "share_on_the_guest": 0.57}, "film's_strain_energy_eV": 3.82, "atoms_within_3.6_Å_of_the_guest_xyz": "O -0.47 1.79 0.49; O -0.68 -0.74 -1.68; O 0.57 -2.05 1.22; Al 2.10 -1.49 0.46; O 2.34 1.05 -0.59; Al -2.42 -0.20 -1.46; O 1.81 -1.76 -1.30; Al -0.63 -1.51 2.43; Al 0.03 1.86 2.27; Al -0.79 2.58 -1.17; Al 0.18 -2.26 -1.91; N -0.57 0.27 2.98; O -2.18 1.61 -1.72; Al 1.93 2.63 -1.18; N 0.62 2.42 -2.43; O 1.82 2.12 2.12; O -2.17 -2.09 1.84; O 3.12 -0.63 1.63; O -2.90 -1.97 -0.79"}, "hops": [{"top_eV": 1.85, "neighbours_at_the_top_Å": "N 1.92, N 2.04, O 2.15, Al 2.67, N 2.70", "next_site_eV": 1.43, "neighbours_there_Å": "N 1.89, O 2.00, N 2.19, Al 2.65, Al 3.03", "guest_moves_Å": 2.0, "film's_largest_move_Å": 2.0, "lesser_sites_passed": 3}, {"top_eV": 2.42, "neighbours_at_the_top_Å": "O 1.90, N 1.90, Al 2.53, Al 2.54, N 2.72, N 2.76", "next_site_eV": 0.72, "neighbours_there_Å": "O 2.04, N 2.06, N 2.12, N 2.20, Al 2.37", "guest_moves_Å": 1.2, "film's_largest_move_Å": 1.1, "lesser_sites_passed": 1}, {"top_eV": 2.83, "neighbours_at_the_top_Å": "N 1.96, N 2.00, O 2.18, Al 2.46", "next_site_eV": 1.11, "neighbours_there_Å": "O 2.03, N 2.16, O 2.20, N 2.29, O 2.43, Al 2.64, Al 2.65", "guest_moves_Å": 3.1, "film's_largest_move_Å": 1.6, "lesser_sites_passed": 2}, {"top_eV": 3.58, "neighbours_at_the_top_Å": "O 1.98, O 2.11, O 2.14, N 2.31, O 2.68", "next_site_eV": 1.18, "neighbours_there_Å": "O 1.98, O 2.02, N 2.09, O 2.11", "guest_moves_Å": 3.4, "film's_largest_move_Å": 1.9, "lesser_sites_passed": 9}, {"top_eV": 1.42, "neighbours_at_the_top_Å": "O 1.97, O 2.02, O 2.07, N 2.37, O 2.37", "next_site_eV": 1.1, "neighbours_there_Å": "O 1.98, O 2.00, O 2.03, O 2.10, Al 2.48, N 2.78", "guest_moves_Å": 0.9, "film's_largest_move_Å": 0.5}, {"top_eV": 3.64, "neighbours_at_the_top_Å": "O 1.91, O 1.96, O 2.45, Al 2.62, O 2.63", "next_site_eV": 1.6, "neighbours_there_Å": "O 2.00, O 2.05, N 2.09, O 2.09, Al 2.46", "guest_moves_Å": 2.2, "film's_largest_move_Å": 1.1}], "film's_bonds_changed_at_the_end": {"broken": {"Al–N": 2, "Al–O": 10}, "made": {"Al–O": 8, "Al–N": 3}}, "lasting_change_in_the_film_eV": -0.19}}, "cell 2": {"search": "9 paths that a learned potential proposed, 487 pulls and 21 bands met 227 sites and 59 converged saddles, in 18,619 force calls, of which the last 962 gained little or nothing.", "barrier_eV": {"r²SCAN": 2.94, "r²SCAN+rVV10": 2.98, "PBEsol": 2.56, "HSE06": 2.87, "DD-PBE0": 2.92}, "r²SCAN": {"lowest_site": {"film's_bonds_changed": {"broken": {"Al–O": 9, "Al–N": 2}, "made": {"Al–O": 10}}, "neighbours_Å": "N 2.03, O 2.08, O 2.12, O 2.16, Al 3.22", "guest's_Bader_charge_e": 1.15, "cell's_moment_μB": 3.0, "guest's_Hirshfeld_moment_μB": 2.42, "highest_filled_level": {"over_the_film's_valence_edge_eV": 1.25, "share_on_the_guest": 0.52}, "lowest_empty_level": {"over_the_film's_valence_edge_eV": 2.98, "share_on_the_guest": 0.47}, "film's_strain_energy_eV": 5.35, "atoms_within_3.6_Å_of_the_guest_xyz": "N 0.71 -1.89 0.15; O -1.31 -0.50 -1.53; O 1.58 0.24 1.38; O -0.75 2.02 -0.12; Al -2.70 -0.26 -0.25; O 1.71 1.58 -1.51; Al 1.51 -1.54 1.81; Al 0.22 2.40 -1.57; O -0.06 -1.11 2.82; Al 1.89 -2.07 -1.28; N -2.56 -1.81 0.65; Al -1.73 -1.54 2.24; Al 1.65 1.64 2.42; O 0.79 -1.87 -2.76; Al -1.46 -2.30 -2.14; O 3.25 -0.86 -1.15; Al 0.03 -3.52 0.45; O -0.73 1.92 -2.95"}, "highest_top": {"distance_from_the_lowest_site_Å": 3.1, "film's_bonds_changed_since_then": {"broken": {"Al–O": 10}, "made": {"Al–O": 9, "Al–N": 2}}, "neighbours_Å": "O 1.91, O 1.91, O 2.02, Al 2.55, N 2.71", "guest's_Bader_charge_e": 0.85, "cell's_moment_μB": 3.0, "guest's_Hirshfeld_moment_μB": 2.14, "highest_filled_level": {"over_the_film's_valence_edge_eV": 0.12, "share_on_the_guest": 0.52}, "lowest_empty_level": {"over_the_film's_valence_edge_eV": 1.29, "share_on_the_guest": 0.64}, "film's_strain_energy_eV": 6.58, "atoms_within_3.6_Å_of_the_guest_xyz": "O 1.08 -0.77 1.38; O -1.90 0.16 -0.20; O -0.03 0.79 -1.86; Al -0.52 1.99 1.51; Al -1.57 1.63 -1.18; Al 2.59 -0.50 0.39; N 2.39 1.25 -0.36; Al -0.04 -2.28 1.64; O -0.50 -1.54 -2.43; O 0.48 -2.88 0.07; O -1.74 -1.99 1.28; Al 1.16 2.24 -1.64; Al -2.96 -1.45 -0.01; O -0.56 3.08 -1.23; Al 0.45 -0.29 -3.33; Al 2.32 2.23 1.29; Al -0.22 -3.08 -1.57; O -1.99 2.75 0.88"}, "hops": [{"top_eV": 1.94, "neighbours_at_the_top_Å": "N 1.91, O 2.01, O 2.17, Al 3.17, Al 3.25", "next_site_eV": 0.67, "neighbours_there_Å": "N 1.91, N 2.01, O 2.03, Al 2.48", "guest_moves_Å": 1.2, "film's_largest_move_Å": 1.5}, {"top_eV": 2.09, "top_is": "the highest point of a pull or a band, as no saddle converged", "neighbours_at_the_top_Å": "N 1.92, O 1.97, N 2.00, Al 2.39, O 2.41", "next_site_eV": 0.73, "neighbours_there_Å": "O 2.01, N 2.02, N 2.08, O 2.21, Al 2.37", "guest_moves_Å": 2.1, "film's_largest_move_Å": 1.2, "lesser_sites_passed": 2}, {"top_eV": 2.22, "top_is": "the highest point of a pull or a band, as no saddle converged", "neighbours_at_the_top_Å": "N 1.91, N 1.99, O 2.02, Al 2.37, O 2.55", "next_site_eV": 0.55, "neighbours_there_Å": "O 2.07, N 2.11, O 2.16, O 2.25, Al 2.72", "guest_moves_Å": 3.9, "film's_largest_move_Å": 1.7, "lesser_sites_passed": 2}, {"top_eV": 2.16, "neighbours_at_the_top_Å": "O 2.01, O 2.04, N 2.08, O 2.40, Al 2.54, O 2.64", "next_site_eV": 0.6, "neighbours_there_Å": "O 1.98, O 2.06, O 2.08, O 2.10, O 2.65", "guest_moves_Å": 1.5, "film's_largest_move_Å": 1.2, "lesser_sites_passed": 13}, {"top_eV": 2.94, "neighbours_at_the_top_Å": "O 1.91, O 1.91, O 2.02, Al 2.55, N 2.71", "next_site_eV": 0.05, "neighbours_there_Å": "N 2.08, O 2.12, O 2.13, O 2.14, O 2.76", "guest_moves_Å": 6.4, "film's_largest_move_Å": 0.8, "lesser_sites_passed": 11}, {"top_eV": 2.65, "top_is": "the highest point of a pull or a band, as no saddle converged", "neighbours_at_the_top_Å": "O 1.96, O 2.06, O 2.12, O 2.25, O 2.41", "next_site_eV": 1.88, "neighbours_there_Å": "O 1.96, O 2.00, O 2.03, O 2.03, Al 2.51", "guest_moves_Å": 2.2, "film's_largest_move_Å": 1.1, "lesser_sites_passed": 1}], "film's_bonds_changed_at_the_end": {"broken": {"Al–O": 8}, "made": {"Al–O": 5, "Al–N": 2}}, "lasting_change_in_the_film_eV": -0.75}}}, "doubts": ["Some of these results are doubtful; see the notes after them."], "notes_on_the_results": {"doubts": ["At the highest top in cell 2, the state in PBEsol has a moment of about 1 μB, but the structure was found with 3.", "The search in cell 2 was still finding lower chains or sites near its end."]}, "run_times": ["further relaxations at one charge, in r²SCAN at the searches' cutoff, in our DFT code, 2 runs (113 atoms): 132 to 154 s each on one H100.", "a stretch of the search for hops, in r²SCAN at the searches' cutoff, in our DFT code, 5 runs (113 atoms): 566 to 1,337 s each on one H100.", "searches for saddles and their ends with a learned potential, and not DFT, 4 runs (113 atoms): 618 to 745 s each on one shared H100.", "saddles from proposed paths, in r²SCAN at the searches' cutoff, in our DFT code, 2 runs (113 atoms): 366 to 461 s each on one H100.", "bands that could complete a lower chain, in r²SCAN at the searches' cutoff, in our DFT code, 3 runs (113 atoms): 58 to 109 s each on one H100.", "single points in r²SCAN, with the search for lower states, in our DFT code, 8 runs (112 to 113 atoms): 81 to 884 s each on 8 vCPUs (AMD EPYC 9755).", "single points in r²SCAN, then r²SCAN+rVV10, then PBEsol, with the search for lower states, in our DFT code, 5 runs (113 atoms): 189 to 381 s each on 8 vCPUs (AMD EPYC 9755).", "single points in HSE06, then DD-PBE0, with the search for lower states, in our DFT code, 5 runs (113 atoms): 29 to 51 s each on one H100.", "relaxations of the film with the guest taken out, in r²SCAN at the searches' cutoff, in our DFT code, 2 runs (112 atoms): 229 to 307 s each on 4 vCPUs (AMD EPYC 9755)."]}